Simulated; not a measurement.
{"formula": "CaNiAs", "space_group": "P6_3/mmc", "property": "electric field gradients and quadrupole couplings", "method": {"name": "r²SCAN", "program": "dft", "known_error": "In our tests on 74 crystals, none a known magnet or with a U, 83 quadrupole couplings lay typically 10% from the measured ones, but small ones can be far off, and in four salts with nearly degenerate d orbitals Fe's Mössbauer splittings were mostly 1.6 to 3 times too large."}, "notes": ["The gradients are for atoms at rest. Vzz is the tensor's principal value of largest size. A coupling is the size of eQVzz/h, for the isotope's tabulated quadrupole moment Q (Stone, IAEA, INDC(NDS)-0833, 2021).", "The gradients are those of the magnetic state, whose order, uneven filling of the orbitals or slight distortion can give a site a gradient or an asymmetry that the structure's symmetry forbids. Where it makes a site's atoms differ, the largest is given. An NQR line leaves out the hyperfine field of that order, which would split it."], "caution": "Some of these results are doubtful; see the notes after them.", "structure": {"cell": {"a": 3.984, "c": 8.423}, "sites": [["Ca", "2a", 0, 0, 0], ["Ni", "2c", "1/3", "2/3", 0.25], ["As", "2d", "1/3", "2/3", 0.75]], "relaxed_in": "r²SCAN", "starting_structure": "a calculated one from the Alexandria database"}, "values": {"sites": {"Ca": {"Vzz_1e21_V_per_m2": -0.98, "asymmetry": 0.0, "isotope": "43Ca", "quadrupole_coupling_size_MHz": 0.971, "highest_NQR_line_MHz": 0.208}, "Ni": {"Vzz_1e21_V_per_m2": null}, "As": {"Vzz_1e21_V_per_m2": 1.02, "asymmetry": 0.0, "Vzz_axis": "along c", "isotope": "75As", "quadrupole_coupling_size_MHz": 7.69, "highest_NQR_line_MHz": 3.84}}}, "ground_state": {"method": "r²SCAN", "program": "dft", "energy_above_hull_meV_per_atom": 0, "magnetic_order": "ferromagnetic", "kind_of_order_is_decided_in_this_method": false}, "notes_on_the_results": {"notes": ["In 10²¹ V/m², Vzz comes out as +0.96 (asymmetry 0.00) at Ni. That isn't given as a value, since it changes much with the k-points.", "At As, a coarser mesh of k-points changes the gradient by 24%.", "By Löwdin's projections, As's p orbital along the axis of Vzz holds 1.45 electrons, and the two across it 1.34 each on average. These counts move charge from anions to cations, so they compare only between sites with like neighbours, and to about 0.03 electron. In our tests an imbalance of under 0.2 electron followed the gradient poorly.", "At Ca, a coarser mesh of k-points may change the gradient by up to a quarter, or by 0.04 × 10²¹ V/m² where it is small.", "The remaining notes are on the crystal's structure and ground state.", "The magnetic order is undecided, since the lowest states are too close to rank with confidence. DFT often gives a metal weak moments that the real one lacks, so this one's may not be real."]}, "run_times": {"this_property": ["r²SCAN single point with electric field gradients, 2 runs (6 atoms, spin-polarised): 23 s (2,048 k-points) and 47 s (4,410 k-points) on 16 vCPUs (AMD EPYC).", "r²SCAN single point (6 atoms, 882 k-points, spin-polarised): 56 s on 4 vCPUs (AMD EPYC).", "Together these used 22 vCPU-minutes."]}}